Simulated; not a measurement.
{"formula": "Na2CuInF8", "space_group": "P-1", "property": "orbital make-up of the electronic states", "method": {"name": "r²SCAN, with Löwdin's projections of the states", "program": "our DFT code", "known_error": "In our tests on 61 crystals, our DFT code and VASP agreed within 0.05 eV on a centre and 1 point on a share nine times in ten, but another choice of orbitals often changes a share by 10 to 60% of itself, and typically moves a centre by 0.1 eV, or by 0.3 for an early metal's d and 0.7 for a metal's p."}, "notes": ["Our DFT code projects the states on free atoms' orbitals, made orthogonal by Löwdin's method, and our own script averages over energy, so counts and shares are approximate.", "A shell's centre is the mean energy of the middle 80% of its filled states, over all its element's atoms, and its marks are the means around their 10% and 90% points. Its count includes its share of the bonds, so a formally empty shell has one too.", "What a shell has below the lowest energy that is counted, as in the 2s bands of N, O and F, is left out, so its count can be short.", "Energies are from the valence-band top, and states are counted down to −12 eV, or −17 for In 5s. A shell may have gaps between its marks, so its centre is a mean and needn't be a level. Weight in a distant band can pull a mark far out, and the centre too.", "The shares of the highest filled and the lowest empty state are means over any states that are degenerate with them. Those within 0.3 eV can differ, since a flatter band nearby can outweigh that state.", "The rest of the states lies in shells that aren't named, such as most elements' outer s, or in no orbital, as between the atoms. Most metals' empty p shells aren't projected on, so their neighbours' counts and shares take in part of that weight.", "These states are calculated without spin–orbit coupling, which would split In 5p.", "The remaining notes are on the crystal's structure and ground state.", "In our tests on oxides and fluorides of Cu or Ag that is beyond divalent, the gap in r²SCAN was typically 45 to 65% narrower than HSE06's, which may itself be too wide."], "values": {"filled_shells": {"Cu 3d": {"electrons_per_atom": 8.8, "centre_eV": -2.37, "lower_mark_eV": -5.0, "upper_mark_eV": -0.4}, "In 5s": {"electrons_per_atom": 0.5, "centre_eV": -3.89, "lower_mark_eV": -5.0, "upper_mark_eV": -2.4}, "In 5p": {"electrons_per_atom": 0.5, "centre_eV": -2.46, "lower_mark_eV": -4.1, "upper_mark_eV": -1.3}, "F 2p": {"electrons_per_atom": 5.6, "centre_eV": -1.78, "lower_mark_eV": -4.2, "upper_mark_eV": -0.4}}, "shares_within_0.3_eV_of_the_valence_band_top_percent": {"F 2p": 79, "Cu 3d": 19, "the rest": 2}, "shares_within_0.3_eV_of_the_conduction_band_bottom_percent": {"F 2p": 50, "Cu 3d": 47, "the rest": 3}, "shares_of_the_highest_filled_state_percent": {"F 2p": 76, "Cu 3d": 23, "the rest": 2}, "shares_of_the_lowest_empty_state_percent": {"F 2p": 48, "Cu 3d": 48, "the rest": 3}}, "structure": {"cell": {"a": 4.186, "b": 5.286, "c": 6.977, "alpha": 84.48, "beta": 87.81, "gamma": 83.67}, "sites": [["Na", "2i", 0.4579, 0.5145, 0.7489], ["Cu", "1a", 0, 0, 0], ["In", "1b", 0, 0, 0.5], ["F", "2i", 0.0899, 0.2735, 0.2795], ["F", "2i", 0.1222, 0.1636, 0.7795], ["F", "2i", 0.3436, 0.7773, -0.0032], ["F", "2i", 0.415, 0.7696, 0.4667]], "relaxed_in": "r²SCAN", "starting_structure": "a calculated one from the Alexandria database"}, "ground_state": {"method": "r²SCAN", "program": "our DFT code", "energy_above_hull_meV_per_atom": 78, "magnetic_order": "none"}, "run_times": {"this_property": ["Our DFT code, r²SCAN single point with density of states (12 atoms, 120 k-points, 1,144-point k-mesh for the density of states): 38 s on 16 vCPUs (Intel Xeon)."]}}